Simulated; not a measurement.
{"series": "Crystals in P6_3/mmc with 2+6 Os and 4 X in the primitive cell: Hall coefficients", "what_changes": "the element X, and at times its site or the structure's type", "about": "These values are gathered from the members' own records, and the series may have further members that aren't given here. A pair of members is compared in the methods that have both. The methods disagree on it if two put it in opposite orders, each by more than any stated margin, and it's otherwise too close to tell if one is within that margin. Signs are counted likewise. A percentage is null where the mean size is within the margin. Agreement between methods doesn't show that they're right.", "quantities": [{"quantity": "the mean weak-field Hall coefficient at 295 K, for equal mean free paths, in 1e-10 m³/C", "methods_and_checks": ["Plane-wave PAW DFT, on perfect crystals at zero pressure, some of which may really be disordered, or stable only at another pressure or temperature. The main method is r²SCAN. Every method takes the main one's 0 K lattice. The transport is semiclassical, and the scattering isn't calculated: all states are assumed to have equal paths. The mean is a third of the Hall tensor's trace, and is negative for electrons. Our Hall coefficients missed their lab check, which was fixed beforehand for equal paths. In 15 nonmagnetic compounds at room temperature, two of them silicides and none an aluminide, the main method's differed from the measured ones by a median 59%, with one sign wrong, and 5 of 14 elements' signs were wrong too. For equal times the compounds' differed by 57%, with no sign wrong. With the phonons' own scattering they differed by 39%, with no sign wrong, in the 14 that gave a value. Most of the measurements are of films or were read off figures, and three doubtful ones were left out. Other studies of three of our worst misses, which we looked for only afterwards, differ from those used by up to tenfold and lie nearer to ours, so these figures may overstate our errors up to twofold."], "members": [{"member": "ScOs2 (P6_3/mmc)", "note": "In HSE06 the program warned of a possible lower state, with a gap or unpaired spins, though true metals can get that warning too. None was searched for. For a field along at least one axis, the Hall coefficient's sign depends on the scattering. In r²SCAN its ρλ differs 2.9-fold between directions, so a polycrystal's Hall coefficient can lie far from this mean. In r²SCAN with spin–orbit coupling the Hall tensor's terms change sharply with energy, which our row of energies may not resolve, so at 295 K it may be 10% off or more.", "r²SCAN": 1.12, "PBEsol": 1.26, "LAK": 1.61, "HSE06": 0.281, "r²SCAN with spin–orbit coupling": 0.015}, {"member": "YOs2 (P6_3/mmc)", "note": "In HSE06 the program warned of a possible lower state, with a gap or unpaired spins, though true metals can get that warning too. None was searched for. For a field along at least one axis, the Hall coefficient's sign depends on the scattering.", "r²SCAN": 1.31, "PBEsol": 1.42, "LAK": 1.28, "HSE06": -0.018, "r²SCAN with spin–orbit coupling": -0.955}, {"member": "ZrOs2 (P6_3/mmc)", "note": "In HSE06 the program warned of a possible lower state, with a gap or unpaired spins, though true metals can get that warning too. None was searched for. In r²SCAN its bands' parts of the mean Hall coefficient for equal paths nearly cancel, so unequal scattering could change even its sign. In r²SCAN with spin–orbit coupling the Hall tensor's terms change sharply with energy, which our row of energies may not resolve, so at 295 K it may be 10% off or more.", "r²SCAN": -1.18, "PBEsol": -1.02, "LAK": -1.19, "HSE06": -1.62, "r²SCAN with spin–orbit coupling": -1.88}, {"member": "LaOs2 (P6_3/mmc)", "note": "In HSE06 the program warned of a possible lower state, with a gap or unpaired spins, though true metals can get that warning too. None was searched for. For a field along at least one axis, the Hall coefficient's sign depends on the scattering. In r²SCAN its bands' parts of the mean Hall coefficient for equal paths nearly cancel, so unequal scattering could change even its sign. In r²SCAN, PBEsol and LAK the Hall tensor's terms change sharply with energy, which our row of energies may not resolve, so at 295 K it may be 10% off or more.", "r²SCAN": -0.375, "PBEsol": -0.237, "LAK": -0.29, "HSE06": -0.504, "r²SCAN with spin–orbit coupling": -2.4}, {"member": "LuOs2 (P6_3/mmc)", "note": "In HSE06 the program warned of a possible lower state, with a gap or unpaired spins, though true metals can get that warning too. None was searched for. For a field along at least one axis, the Hall coefficient's sign depends on the scattering. In r²SCAN its ρλ differs 2.5-fold between directions, so a polycrystal's Hall coefficient can lie far from this mean.", "r²SCAN": 1.37, "PBEsol": 1.45, "LAK": 1.69, "HSE06": 0.271, "r²SCAN with spin–orbit coupling": -0.304}, {"member": "HfOs2 (P6_3/mmc)", "note": "In HSE06 the program warned of a possible lower state, with a gap or unpaired spins, though true metals can get that warning too. None was searched for. In r²SCAN its bands' parts of the mean Hall coefficient for equal paths nearly cancel, so unequal scattering could change even its sign. In r²SCAN, PBEsol, LAK and r²SCAN with spin–orbit coupling the Hall tensor's terms change sharply with energy, which our row of energies may not resolve, so at 295 K it may be 10% off or more.", "r²SCAN": -1.02, "PBEsol": -0.54, "LAK": -1.2, "HSE06": -1.19, "r²SCAN with spin–orbit coupling": -3.26}], "agreement": {"margin": 0.05, "all methods": {"on_each_member's_sign": {"agree": 3, "disagree": 2, "too_close_to_tell": 1}, "on_each_pair's_order": {"agree": 10, "disagree": 4, "too_close_to_tell": 1}}, "PBEsol against r²SCAN": {"on_each_member's_sign": {"agree": 6, "disagree": 0}, "on_each_pair's_order": {"agree": 14, "disagree": 0, "too_close_to_tell": 1}, "mean_difference": 0.185, "mean_absolute_difference_as_percent_of_the_mean_size": 17.4, "mean_absolute_difference_in_changes_between_members_as_percent_of_their_mean_size": 10.1}, "LAK against r²SCAN": {"on_each_member's_sign": {"agree": 6, "disagree": 0}, "on_each_pair's_order": {"agree": 13, "disagree": 1, "too_close_to_tell": 1}, "mean_difference": 0.112, "mean_absolute_difference_as_percent_of_the_mean_size": 17.5, "mean_absolute_difference_in_changes_between_members_as_percent_of_their_mean_size": 21.2}, "HSE06 against r²SCAN": {"on_each_member's_sign": {"agree": 5, "disagree": 0, "too_close_to_tell": 1}, "on_each_pair's_order": {"agree": 13, "disagree": 1, "too_close_to_tell": 1}, "mean_difference": -0.668, "mean_absolute_difference_as_percent_of_the_mean_size": 62.8, "mean_absolute_difference_in_changes_between_members_as_percent_of_their_mean_size": 43.2}, "r²SCAN with spin–orbit coupling against r²SCAN": {"on_each_member's_sign": {"agree": 3, "disagree": 2, "too_close_to_tell": 1}, "on_each_pair's_order": {"agree": 11, "disagree": 4}, "mean_difference": -1.67, "mean_absolute_difference_as_percent_of_the_mean_size": 157.0, "mean_absolute_difference_in_changes_between_members_as_percent_of_their_mean_size": 54.5}}}, {"quantity": "the mean weak-field Hall coefficient at 295 K, for equal relaxation times, in 1e-10 m³/C", "methods_and_checks": ["Plane-wave PAW DFT, on perfect crystals at zero pressure, some of which may really be disordered, or stable only at another pressure or temperature. The main method is r²SCAN. Every method takes the main one's 0 K lattice. The transport is semiclassical, and the scattering isn't calculated: all states are assumed to have equal times. The mean is a third of the Hall tensor's trace, and is negative for electrons. Our Hall coefficients missed their lab check, which was fixed beforehand for equal paths. In 15 nonmagnetic compounds at room temperature, two of them silicides and none an aluminide, the main method's differed from the measured ones by a median 59%, with one sign wrong, and 5 of 14 elements' signs were wrong too. For equal times the compounds' differed by 57%, with no sign wrong. With the phonons' own scattering they differed by 39%, with no sign wrong, in the 14 that gave a value. Most of the measurements are of films or were read off figures, and three doubtful ones were left out. Other studies of three of our worst misses, which we looked for only afterwards, differ from those used by up to tenfold and lie nearer to ours, so these figures may overstate our errors up to twofold."], "members": [{"member": "ScOs2 (P6_3/mmc)", "note": "In HSE06 the program warned of a possible lower state, with a gap or unpaired spins, though true metals can get that warning too. None was searched for. For a field along at least one axis, the Hall coefficient's sign depends on the scattering. In r²SCAN its ρλ differs 2.9-fold between directions, so a polycrystal's Hall coefficient can lie far from this mean. In r²SCAN with spin–orbit coupling the Hall tensor's terms change sharply with energy, which our row of energies may not resolve, so at 295 K it may be 10% off or more.", "r²SCAN": 0.172, "PBEsol": -0.035, "LAK": 0.467, "HSE06": 0.548, "r²SCAN with spin–orbit coupling": -0.723}, {"member": "YOs2 (P6_3/mmc)", "note": "In HSE06 the program warned of a possible lower state, with a gap or unpaired spins, though true metals can get that warning too. None was searched for. For a field along at least one axis, the Hall coefficient's sign depends on the scattering.", "r²SCAN": 0.833, "PBEsol": 0.699, "LAK": 1.24, "HSE06": 1.06, "r²SCAN with spin–orbit coupling": -1.15}, {"member": "ZrOs2 (P6_3/mmc)", "note": "In HSE06 the program warned of a possible lower state, with a gap or unpaired spins, though true metals can get that warning too. None was searched for. In r²SCAN its bands' parts of the mean Hall coefficient for equal paths nearly cancel, so unequal scattering could change even its sign. In r²SCAN with spin–orbit coupling the Hall tensor's terms change sharply with energy, which our row of energies may not resolve, so at 295 K it may be 10% off or more.", "r²SCAN": -0.593, "PBEsol": -0.38, "LAK": 0.133, "HSE06": 0.179, "r²SCAN with spin–orbit coupling": -0.812}, {"member": "LaOs2 (P6_3/mmc)", "note": "In HSE06 the program warned of a possible lower state, with a gap or unpaired spins, though true metals can get that warning too. None was searched for. For a field along at least one axis, the Hall coefficient's sign depends on the scattering. In r²SCAN its bands' parts of the mean Hall coefficient for equal paths nearly cancel, so unequal scattering could change even its sign. In r²SCAN, PBEsol and LAK the Hall tensor's terms change sharply with energy, which our row of energies may not resolve, so at 295 K it may be 10% off or more.", "r²SCAN": -0.5, "PBEsol": -0.663, "LAK": 0.269, "HSE06": -0.377, "r²SCAN with spin–orbit coupling": -2.11}, {"member": "LuOs2 (P6_3/mmc)", "note": "In HSE06 the program warned of a possible lower state, with a gap or unpaired spins, though true metals can get that warning too. None was searched for. For a field along at least one axis, the Hall coefficient's sign depends on the scattering. In r²SCAN its ρλ differs 2.5-fold between directions, so a polycrystal's Hall coefficient can lie far from this mean.", "r²SCAN": 0.364, "PBEsol": 0.173, "LAK": 0.744, "HSE06": 0.543, "r²SCAN with spin–orbit coupling": -0.785}, {"member": "HfOs2 (P6_3/mmc)", "note": "In HSE06 the program warned of a possible lower state, with a gap or unpaired spins, though true metals can get that warning too. None was searched for. In r²SCAN its bands' parts of the mean Hall coefficient for equal paths nearly cancel, so unequal scattering could change even its sign. In r²SCAN, PBEsol, LAK and r²SCAN with spin–orbit coupling the Hall tensor's terms change sharply with energy, which our row of energies may not resolve, so at 295 K it may be 10% off or more.", "r²SCAN": -1.5, "PBEsol": -1.25, "LAK": -0.723, "HSE06": -0.236, "r²SCAN with spin–orbit coupling": -1.81}], "agreement": {"margin": 0.05, "all methods": {"on_each_member's_sign": {"agree": 1, "disagree": 5}, "on_each_pair's_order": {"agree": 8, "disagree": 6, "too_close_to_tell": 1}}, "PBEsol against r²SCAN": {"on_each_member's_sign": {"agree": 5, "disagree": 0, "too_close_to_tell": 1}, "on_each_pair's_order": {"agree": 14, "disagree": 1}, "mean_difference": -0.0387, "mean_absolute_difference_as_percent_of_the_mean_size": 29.2, "mean_absolute_difference_in_changes_between_members_as_percent_of_their_mean_size": 23.2}, "LAK against r²SCAN": {"on_each_member's_sign": {"agree": 4, "disagree": 2}, "on_each_pair's_order": {"agree": 15, "disagree": 0}, "mean_difference": 0.559, "mean_absolute_difference_as_percent_of_the_mean_size": 84.7, "mean_absolute_difference_in_changes_between_members_as_percent_of_their_mean_size": 25.6}, "HSE06 against r²SCAN": {"on_each_member's_sign": {"agree": 5, "disagree": 1}, "on_each_pair's_order": {"agree": 12, "disagree": 2, "too_close_to_tell": 1}, "mean_difference": 0.49, "mean_absolute_difference_as_percent_of_the_mean_size": 74.2, "mean_absolute_difference_in_changes_between_members_as_percent_of_their_mean_size": 50.2}, "r²SCAN with spin–orbit coupling against r²SCAN": {"on_each_member's_sign": {"agree": 3, "disagree": 3}, "on_each_pair's_order": {"agree": 8, "disagree": 6, "too_close_to_tell": 1}, "mean_difference": -1.03, "mean_absolute_difference_as_percent_of_the_mean_size": 155.6, "mean_absolute_difference_in_changes_between_members_as_percent_of_their_mean_size": 85.3}}}, {"quantity": "the transverse magnetoresistance at 295 K, in 10 T and for a path of 10 nm, in %", "methods_and_checks": ["Plane-wave PAW DFT, on perfect crystals at zero pressure, some of which may really be disordered, or stable only at another pressure or temperature. The main method is r²SCAN. Every method takes the main one's 0 K lattice. The transport is semiclassical, and the scattering isn't calculated: all states are assumed to have equal paths. It's a mean over three axes at right angles, and has no lab check."], "members": [{"member": "ScOs2 (P6_3/mmc)", "note": "In HSE06 the program warned of a possible lower state, with a gap or unpaired spins, though true metals can get that warning too. None was searched for.", "r²SCAN": 1.6, "PBEsol": 1.8, "LAK": 1.5, "HSE06": 1.4, "r²SCAN with spin–orbit coupling": 1.6}, {"member": "YOs2 (P6_3/mmc)", "note": "In HSE06 the program warned of a possible lower state, with a gap or unpaired spins, though true metals can get that warning too. None was searched for.", "r²SCAN": 1.6, "PBEsol": 1.6, "LAK": 1.4, "HSE06": 1.6, "r²SCAN with spin–orbit coupling": 1.2}, {"member": "ZrOs2 (P6_3/mmc)", "note": "In HSE06 the program warned of a possible lower state, with a gap or unpaired spins, though true metals can get that warning too. None was searched for.", "r²SCAN": 2.7, "PBEsol": 2.8, "LAK": 2.4, "HSE06": 2.5, "r²SCAN with spin–orbit coupling": 2.1}, {"member": "LaOs2 (P6_3/mmc)", "note": "In HSE06 the program warned of a possible lower state, with a gap or unpaired spins, though true metals can get that warning too. None was searched for.", "r²SCAN": 2.5, "PBEsol": 2.2, "LAK": 2.4, "HSE06": 2.9, "r²SCAN with spin–orbit coupling": 1.4}, {"member": "LuOs2 (P6_3/mmc)", "note": "In HSE06 the program warned of a possible lower state, with a gap or unpaired spins, though true metals can get that warning too. None was searched for.", "r²SCAN": 1.8, "PBEsol": 1.8, "LAK": 1.7, "HSE06": 1.4, "r²SCAN with spin–orbit coupling": 1.5}, {"member": "HfOs2 (P6_3/mmc)", "note": "In HSE06 the program warned of a possible lower state, with a gap or unpaired spins, though true metals can get that warning too. None was searched for.", "r²SCAN": 2.6, "PBEsol": 2.6, "LAK": 2.3, "HSE06": 2.5, "r²SCAN with spin–orbit coupling": 1.7}], "agreement": {"margin": 0.01, "all methods": {"on_each_member's_sign": {"agree": 6, "disagree": 0}, "on_each_pair's_order": {"agree": 7, "disagree": 7, "too_close_to_tell": 1}}, "PBEsol against r²SCAN": {"on_each_member's_sign": {"agree": 6, "disagree": 0}, "on_each_pair's_order": {"agree": 13, "disagree": 0, "too_close_to_tell": 2}, "mean_difference": 0.0, "mean_absolute_difference_as_percent_of_the_mean_size": 4.7, "mean_absolute_difference_in_changes_between_members_as_percent_of_their_mean_size": 30.4}, "LAK against r²SCAN": {"on_each_member's_sign": {"agree": 6, "disagree": 0}, "on_each_pair's_order": {"agree": 12, "disagree": 1, "too_close_to_tell": 2}, "mean_difference": -0.183, "mean_absolute_difference_as_percent_of_the_mean_size": 8.6, "mean_absolute_difference_in_changes_between_members_as_percent_of_their_mean_size": 18.5}, "HSE06 against r²SCAN": {"on_each_member's_sign": {"agree": 6, "disagree": 0}, "on_each_pair's_order": {"agree": 9, "disagree": 3, "too_close_to_tell": 3}, "mean_difference": -0.0833, "mean_absolute_difference_as_percent_of_the_mean_size": 10.2, "mean_absolute_difference_in_changes_between_members_as_percent_of_their_mean_size": 51.1}, "r²SCAN with spin–orbit coupling against r²SCAN": {"on_each_member's_sign": {"agree": 6, "disagree": 0}, "on_each_pair's_order": {"agree": 11, "disagree": 3, "too_close_to_tell": 1}, "mean_difference": -0.55, "mean_absolute_difference_as_percent_of_the_mean_size": 25.8, "mean_absolute_difference_in_changes_between_members_as_percent_of_their_mean_size": 81.5}}}]}